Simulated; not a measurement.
{"formula": "Ba3Sr2CaO6", "space_group": "C2/m", "property": "spin–orbit splittings at the band edges", "method": {"name": "r²SCAN with spin–orbit coupling", "program": "dft", "known_error": "In our tests on 11 semiconductors with no atom heavier than tellurium, r²SCAN's split-off energies were typically 5% under the measured ones (in Carrier and Wei, arXiv:cond-mat/0403409), while its gaps are usually too narrow, and its spin splittings have had only one test against measurement (Sakano et al., arXiv:1205.3005)."}, "notes": ["The bands, and so the gap, were made self-consistent with spin–orbit coupling, with no atom moved.", "The crystal has an inversion, which with time reversal keeps every level twofold, so no band's spins are split.", "Coordinates of k are in the reciprocal axes of the conventional cell.", "The remaining notes are on the crystal's structure and ground state.", "The gap in r²SCAN is typically 20 to 30% too narrow, by our tests."], "values": {"r²SCAN_gap_without_the_coupling_eV": 2.97, "r²SCAN_gap_with_the_coupling_eV": 2.94, "valence_top_at": "zone-boundary point k = (0, 1, 0)", "conduction_bottom_at": "zone-boundary point k = (0.5, 0.5, −0.5)", "valence_spin_splitting_meV": 0, "valence_spin_splitting_coefficient_α_eV_Å": 0, "conduction_spin_splitting_meV": 0, "conduction_spin_splitting_coefficient_α_eV_Å": 0}, "structure": {"cell": {"a": 6.465, "b": 11.194, "c": 6.517, "beta": 109.3}, "sites": [["Ba", "2a", 0, 0, 0], ["Ba", "4g", 0, 0.3344, 0], ["Sr", "4h", 0, 0.167, 0.5], ["Ca", "2d", 0, 0.5, 0.5], ["O", "4i", 0.2537, 0, 0.7302], ["O", "8j", 0.2376, 0.3387, 0.7288]], "relaxed_in": "r²SCAN", "starting_structure": "a calculated one from the Alexandria database"}, "ground_state": {"method": "r²SCAN", "program": "dft", "energy_above_hull_meV_per_atom": 54, "magnetic_order": "none"}, "notes_on_the_results": {"notes": ["Without the coupling, neither edge is a threefold level that lies clear of the other bands, so no split-off energy is given."]}, "run_times": {"this_property": ["r²SCAN+SOC single point with band energies (12 atoms, 36 k-points, with a search for the band edges over many further k-points): 29 s on 16 vCPUs (AMD EPYC)."]}}